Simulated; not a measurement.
{"formula": "La2PdZn5", "space_group": "Cmcm", "property": "electric field gradients and quadrupole couplings", "method": {"name": "r²SCAN", "program": "our DFT code", "known_error": "In our tests on 74 crystals, 83 quadrupole couplings of various elements lay typically 10% from the measured ones, and within 25% four times in five, though small ones can be far off."}, "notes": ["The gradients are for atoms at rest. Vzz is the tensor's principal value of largest size. A coupling is the size of eQVzz/h, for the isotope's tabulated quadrupole moment Q (Stone, IAEA, INDC(NDS)-0833, 2021). A site's number counts its element's sites in the structure's order.", "The gradient at Pd is what is left of large parts that cancel. In our repeats of gradients over 0.3 × 10²¹ V/m² that passed our other checks, our DFT code's and VASP's sizes differed by over a quarter at 3 of 36 sites of Pd and 12 of 55 of Pt."], "caution": "Some of these results are doubtful; see the notes after them.", "structure": {"cell": {"a": 4.346, "b": 16.514, "c": 9.073}, "sites": [["La", "4a", 0, 0, 0], ["La", "4c", 0, 0.1942, 0.25], ["Pd", "4c", 0, 0.5552, 0.25], ["Zn", "4c", 0, 0.3991, 0.25], ["Zn", "8f", 0, 0.1862, 0.6119], ["Zn", "8f", 0, 0.3458, 0.5153]], "relaxed_in": "r²SCAN", "starting_structure": "a calculated one from the Alexandria database"}, "values": {"sites": {"La1": {"Vzz_1e21_V_per_m2": 6.56, "asymmetry": 0.48, "Vzz_axis": "at 78° to its shortest bond (to Zn)", "isotope": "139La", "quadrupole_coupling_size_MHz": 32.7, "highest_NQR_line_MHz": 6.84}, "La2": {"Vzz_1e21_V_per_m2": -11.0, "asymmetry": 0.54, "Vzz_axis": "along a", "isotope": "139La", "quadrupole_coupling_size_MHz": 54.6, "highest_NQR_line_MHz": 11.3}, "Pd": {"Vzz_1e21_V_per_m2": 14.1, "asymmetry": 0.23, "isotope": "105Pd", "quadrupole_coupling_size_MHz": 225, "highest_NQR_line_MHz": 66.7}, "Zn1": {"Vzz_1e21_V_per_m2": 3.46, "asymmetry": 0.96, "isotope": "67Zn", "quadrupole_coupling_size_MHz": 10.2, "highest_NQR_line_MHz": 2.72}, "Zn2": {"Vzz_1e21_V_per_m2": 4.01, "asymmetry": 0.66, "isotope": "67Zn", "quadrupole_coupling_size_MHz": 11.8, "highest_NQR_line_MHz": 3.31}, "Zn3": {"Vzz_1e21_V_per_m2": 3.43, "asymmetry": 0.11, "isotope": "67Zn", "quadrupole_coupling_size_MHz": 10.1, "highest_NQR_line_MHz": 3.03}}}, "ground_state": {"method": "r²SCAN", "program": "our DFT code", "energy_above_hull_meV_per_atom": 29, "magnetic_order": "none"}, "notes_on_the_results": {"notes": ["At Pd, Zn1, Zn2 and Zn3, a coarser mesh of k-points may change the gradient by up to a quarter, or by 0.04 × 10²¹ V/m² where it is small.", "Where the asymmetry is near 1, Vzz's sign and axis say little."]}, "run_times": {"this_property": ["Our DFT code, r²SCAN single point with electric field gradients, 2 runs (16 atoms): 18 s (270 k-points) and 30 s (600 k-points) on 16 vCPUs."]}}